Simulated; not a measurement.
{"formula": "GdCo2Si2", "space_group": "I4/mmm", "property": "relaxed structure and formation energy", "method": {"name": "r²SCAN", "program": "dft", "known_error": "On alloys and other crystals with few anions or none in our tests, it missed measured formation enthalpies by 0.05 eV per atom and volumes by 1.5% on average. Its competing phases and elements may have used one too. Put on one zero, their energies agreed within 0.13 meV per atom in nine of ten, but about one magnetic run in fifty ended in another state."}, "notes": ["A learned potential took the relaxation's first steps, and DFT finished it. No distortion of lower symmetry was looked for, except any that an order of spins or orbitals brings, so the crystal may be unstable against one.", "The hull is built from a list of measured and predicted phases of these elements, in the same method. Most of those were relaxed by a learned potential and then loosely by DFT, which in a few left the potential's cell as it was.", "In our tests the cohesive energies of 22 transition metals missed by 0.4 eV per atom on average, and a compound carries its elements' errors in proportion.", "The states at the Fermi level are averaged over about 0.1 eV.", "Our list of phases has no other structure of this formula, so none was compared.", "r²SCAN puts the magnetic metals Cr, Fe and Co too low in energy beside many of their compounds, so one that has been made can seem unstable, most of all where that element is among its competing phases. In our tests, the formation energies of CoSb, Co₂P, Zr₂Co, HfCo₂, FeGe, FeSi and Cr₃Si lay about 0.1 to 0.2 eV per atom above measured ones, but those of Pt's alloys with Cr or Fe (CrPt₃, FePt, FePt₃ and Fe₃Pt) lay about as far below.", "r²SCAN can choose the wrong magnetic order in a metal."], "structure": {"cell": {"a": 3.863, "c": 9.795}, "sites": [["Gd", "2a", 0, 0, 0], ["Co", "4d", 0, 0.5, 0.25], ["Si", "4e", 0, 0, 0.3696]], "relaxed_in": "r²SCAN", "before_relaxation": {"source": "a calculated one from the Materials Project", "space_group": "I4/mmm", "cell": {"a": 3.871, "c": 9.767}, "sites": [["Gd", "2a", 0, 0, 0], ["Co", "4d", 0, 0.5, 0.25], ["Si", "4e", 0, 0, 0.3695]]}}, "values": {"formation_energy_eV_per_atom": -0.726, "energy_above_hull_meV_per_atom": 0, "cohesive_energy_eV_per_atom": 5.29, "band_gap_eV": 0.0, "states_at_fermi_level_per_eV_per_atom": 0.4, "unenhanced_sommerfeld_coefficient_mJ_per_K2_per_mol_of_atoms": 0.95, "density_g_per_cm3": 7.53, "volume_Å3_per_atom": 14.62, "magnetic_order": "antiferromagnetic", "kind_of_order_is_decided_in_this_method": true, "net_moment_μB_per_formula_unit": 0.0, "dimensions_of_bonding": 3, "is_polar": false, "nearest_neighbours_Å": {"Co–Si": 2.26, "Gd–Si": 3.02}, "neighbours": {"Gd": "8 Si at 3.02 Å and 8 Co at 3.12 Å", "Co": "4 Si at 2.26 Å, 4 Co at 2.73 Å and 4 Gd at 3.12 Å", "Si": "4 Co at 2.26 Å, 1 Si at 2.55 Å and 4 Gd at 3.02 Å"}, "shortest_distances_of_other_pairs_Å": {"Gd–Gd": 3.86}, "lowest_mixture_of_other_formulas": [{"formula": "GdCo3Si2", "space_group": "Imma", "share_of_atoms": 0.6, "formation_energy_eV_per_atom": -0.574, "structure_is_by_analogy": true}, {"formula": "GdCoSi2", "space_group": "P2_1/m", "share_of_atoms": 0.4, "formation_energy_eV_per_atom": -0.725, "structure_is_by_analogy": true}], "energy_above_that_mixture_meV_per_atom": -92}, "measured": ["The measured magnetic order of its Gd atoms is antiferromagnetic, incommensurate, with k near (0, 0, 0.966), at 20 K, by resonant x-ray diffraction, on a single crystal (Lee et al., arXiv:2404.12119, 2024).", "The measured Néel temperature of its Gd atoms is 45 K (quoted by Lee et al., arXiv:2404.12119, 2024).", "The measured direction of the moments of its Gd atoms is in the basal plane, by Mössbauer spectroscopy (quoted by Leciejewicz et al., Solid State Communications, 1983).", "A real order can be non-collinear, or repeat over a longer distance than any of the few arrangements that are calculated."], "notes_on_the_results": {"notes": ["The formation energy is relative to ferromagnetic hcp Gd, ferromagnetic fcc Co (lower in r²SCAN than its usual form) and diamond Si.", "The relaxed crystal is itself among the listed phases, one from the Materials Project, and the Materials Project or the COD lists a sample in its space group."]}, "run_times": {"relaxation_and_ground_state": ["r²SCAN single point, 6 runs (spin-polarised): from 7 s (5 atoms, 147 k-points) to 20 s (10 atoms, 588 k-points) on 4 vCPUs (AMD EPYC), summing to 80 s.", "r²SCAN single point (10 atoms, 288 k-points, spin-polarised, light settings): 8 s on 16 vCPUs (AMD EPYC).", "r²SCAN relaxation (5 atoms, 512 k-points, spin-polarised, 5 steps): 11 s on 4 vCPUs (AMD EPYC).", "r²SCAN relaxation (10 atoms, 588 k-points, spin-polarised, 5 steps): 15 s on 16 vCPUs (AMD EPYC).", "r²SCAN single point with band energies (10 atoms, 588 k-points, bands at 160 k-points, spin-polarised): 18 s on 16 vCPUs (AMD EPYC).", "Together these used 17 vCPU-minutes."]}}